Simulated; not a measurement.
{"formula": "Fe2ScSnO6", "space_group": "P1", "property": "Bader charges", "method": {"name": "r²SCAN+U (U = 2.5 eV on Fe), with Bader's analysis of the density", "program": "our DFT code", "known_error": "In our tests on over 100 crystals, our DFT code's and VASP's mean charges of an element differed by 0.01 e in the median, and by about 0.3 e at most, in perchlorates, where our DFT code's match a calculation with all the electrons."}, "notes": ["Sites are numbered by element in the order of the structure's list, and are given only where an element's atoms differ by 0.05 e or more.", "A Bader charge is not an oxidation state: in a salt it's usually smaller, and in an alloy it also counts how the atoms share the space.", "Our own script averages the atoms' charges, and gives any maximum of the density on a bond between two like atoms of a non-metal or metalloid to those atoms.", "The values leave out spin–orbit coupling.", "The remaining notes are on the crystal's structure and ground state.", "In our tests on oxides, the gap in r²SCAN with a U missed measured ones by 0.5 eV on average, and was about as often too wide as too narrow.", "r²SCAN+U can choose the wrong magnetic order, or give one to a crystal that really has none."], "caution": "The crystal's structure or ground state is in some doubt; see the notes after the results.", "structure": {"cell": {"a": 5.236, "b": 5.253, "c": 5.597, "alpha": 117.18, "beta": 90.78, "gamma": 119.86}, "sites": [["Fe", "1a", 0, 0, 0], ["Fe", "1a", 0.4889, 0.9829, 0.4843], ["Sc", "1a", 0.2787, 0.5619, 0.8598], ["Sn", "1a", 0.7847, 0.5761, 0.3728], ["O", "1a", 0.0842, 0.4936, 0.1807], ["O", "1a", 0.1957, 0.0732, 0.6611], ["O", "1a", 0.3928, 0.0835, 0.1739], ["O", "1a", 0.5892, 0.7855, 0.6717], ["O", "1a", 0.675, 0.7722, 0.1816], ["O", "1a", 0.8696, 0.4536, 0.6613]], "relaxed_in": "r²SCAN+U (U = 2.5 eV on Fe)", "starting_structure": "a calculated one from the Alexandria database"}, "values": {"mean_charges_e": {"Fe": 1.68, "Sc": 2.13, "Sn": 2.55, "O": -1.34}, "charges_of_unlike_sites_e": {"Fe1": 1.46, "Fe2": 1.9}, "mean_basin_volumes_Å3": {"Fe": 8.8, "Sc": 8.5, "Sn": 10.0, "O": 12.8}}, "ground_state": {"method": "r²SCAN+U", "program": "our DFT code", "energy_above_hull_meV_per_atom": 30, "magnetic_order": "ferrimagnetic"}, "notes_on_the_results": {"notes": ["The remaining notes are on the crystal's structure and ground state.", "The lowest calculated mixture of competing phases rests on the fitted energy of Fe, with which that metal's compounds are usually off by 0.1 eV for each of its atoms, and seldom by over 0.3. Alloys and other metal-rich compounds of Fe are left out in r²SCAN+U, and one of them might lower the mixture."]}, "run_times": {"this_property": ["Our DFT code, r²SCAN+U single point with Bader charges (10 atoms, 7×7×7 k-mesh, spin-polarised): 46 s on 16 vCPUs (AMD EPYC)."]}}